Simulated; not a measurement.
{"formula": "FeSi2", "space_group": "P4/mmm", "property": "dilute substitutional solute", "of": {"solute": "Sc"}, "method": {"name": "r²SCAN supercell, relaxed in a fixed cell and corrected for its strain", "program": "dft", "known_error": "In pure non-magnetic metals, plain r²SCAN missed 22 measured heats of solution by 0.13 eV on average and up to 0.5, 32 changes of volume by 0.6 Å³ and up to 3.8, with transition metals' the worst, and 18 bindings with a vacancy by 0.07 eV and up to 0.2, and all three heats at saturation were 0.3 to 0.7 eV too high; no compound was checked; no magnet was checked in this functional."}, "notes": ["One atom of Sc took the place of one of Si or Fe in a ferromagnetic supercell of 54 atoms that repeats every 9.5 Å, and the atoms were relaxed in the fixed cell. Each of two unlike sites was calculated.", "The remaining notes are on the crystal's structure and ground state.", "A real form can lie above another if it is made at high pressure or temperature. DFT can also misrank two forms, as r²SCAN puts rutile above anatase, and hcp Co above bcc.", "r²SCAN puts the magnetic metals Cr, Fe and Co too low in energy beside many of their compounds, so one that has been made can seem unstable, most of all where that element is among its competing phases."], "caution": "Some of these results are doubtful; see the notes after them.", "structure": {"cell": {"a": 2.684, "c": 5.102}, "sites": [["Fe", "1a", 0, 0, 0], ["Si", "2h", 0.5, 0.5, 0.2708]], "relaxed_in": "r²SCAN", "starting_structure": "a calculated one from the Materials Project"}, "values": {"replaces": "Si", "heat_of_solution_from_its_element_eV": 0.36, "chemical_potential_of_the_replaced_atom_for_that_heat_from_its_element_eV": -0.09, "heat_of_solution_at_saturation_eV": 2.2, "change_of_volume_Å3_per_solute_atom": 9.6}, "ground_state": {"method": "r²SCAN", "program": "dft", "energy_above_hull_meV_per_atom": 71, "magnetic_order": "ferromagnetic", "kind_of_order_is_decided_in_this_method": false}, "notes_on_the_results": {"notes": ["Its heat of solution on Si is 0.36 eV, counted from hcp Sc (space group P6_3/mmc, ferromagnetic in r²SCAN, unlike the real metal; the moments lower that metal by about 40 meV per Sc atom). That is for the growth of the host that favours the solute most, with a chemical potential, counted from the element at 0 K, of −0.09 eV for Si, in equilibrium with solid FeSi from the Materials Project. The heat would be 2.20 eV on Fe, in the growth that favours each. So those differences needn't be site preferences. The Sc prefers the site of Si to that of Fe by 2.02 eV where the host is grown poorest in Si, and the site of Si to that of Fe by 1.75 eV where it is poorest in Fe. At saturation the heat on Si is 2.20 eV, with chemical potentials, counted from the elements at 0 K, of −1.83 eV for Sc and −0.09 eV for Si, in equilibrium with solid FeSi from the Materials Project and solid Sc₂Fe₃Si₅ from the Materials Project. The higher the heat at saturation, the less dissolves.", "With the Sc on Si, relaxing moves the nearest atoms: 6 Si by between 0.05 Å inwards and 0.25 Å outwards; 4 Fe by 0.09 Å outwards. The Sc ends 0.16 Å off the site, and as nearest neighbours has 6 Si at 2.43 to 2.87 Å and 4 Fe at 2.53 Å. By the cell's stress and the host's bulk modulus, each atom of Sc would swell the crystal by 9.6 Å³, or 79% of a mean atom's volume. For the fixed cell's strain, 0.06 eV has been taken off its energy there. For a large misfit, larger cells changed the heats by up to 0.2 eV in our three tests, and may change them by more. The Sc has next to no moment. It changes the crystal's net moment by −1.52 μB.", "With the Sc on Fe, a check fails. It changes the moments of atoms over 5.1 Å away by up to 0.4 μB, so the supercell has left the crystal's magnetic state. That bears only on a much dearer site's figure.", "No site between the atoms was calculated. Each cell was relaxed again after the Sc had been pushed 0.3 Å off its place, so that no symmetry could hold it. That gained no more than 0.02 eV. A lower form may still have been missed. Zero-point motion and the entropy of vibrations are left out.", "The remaining notes are on the crystal's structure and ground state.", "The crystal lies 71 meV per atom above another structure of this formula, a measured one (COD 2106045) in space group Cmce.", "The magnetic order is undecided, since the lowest states are too close to rank with confidence. DFT often gives a metal weak moments that the real one lacks, so this one's may not be real."]}, "run_times": {"this_property": ["Choice of a supercell: 2 s on 16 vCPUs (Intel Xeon).", "r²SCAN single point, 3 runs (3 atoms, 3,888 k-points, spin-polarised): 10 to 13 s each on 4 vCPUs, summing to 35 s.", "r²SCAN relaxation in a fixed cell, 6 runs (54 atoms, 3×3×3 k-mesh, spin-polarised): from 43 s (6 steps) to 2.5 min (8 steps) on 16 vCPUs (AMD EPYC), summing to 7.7 min.", "r²SCAN single point, 6 runs (54 atoms, spin-polarised): from 22 s (3×3×3 k-mesh) to 2.3 min (6×6×6 k-mesh) on 16 vCPUs (AMD EPYC), summing to 5.4 min.", "Together these used 3.5 vCPU-hours.", "Its runs, timed or not, include those on the perfect crystal, but not any shared ones behind its elements' energies and its competing phases."]}}